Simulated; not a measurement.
{"formula": "GdPb3", "space_group": "Pm-3m", "property": "Bader charges", "method": {"name": "r²SCAN, with Bader's analysis of the density", "program": "our DFT code", "known_error": "In our tests on over 100 crystals, our DFT code's and VASP's mean charges of an element differed by 0.01 e in the median, and by about 0.3 e at most, in perchlorates, where our DFT code's match a calculation with all the electrons."}, "notes": ["A Bader charge is not an oxidation state: in a salt it's usually smaller, and in an alloy it also counts how the atoms share the space.", "Our own script averages the atoms' charges, and gives any maximum of the density on a bond between two like atoms of a non-metal or metalloid to those atoms.", "Electrons between the atoms, as in an electride, count as an atom's unless the density has a maximum there.", "The values leave out spin–orbit coupling.", "The remaining notes are on the crystal's structure and ground state.", "r²SCAN can choose the wrong magnetic order in a metal."], "structure": {"cell": {"a": 4.866}, "sites": [["Gd", "1a", 0, 0, 0], ["Pb", "3c", 0, 0.5, 0.5]], "relaxed_in": "r²SCAN", "starting_structure": "a measured one from the Crystallography Open Database"}, "values": {"mean_charges_e": {"Gd": 1.41, "Pb": -0.47}, "mean_basin_volumes_Å3": {"Gd": 20.9, "Pb": 31.4}}, "ground_state": {"method": "r²SCAN", "program": "our DFT code", "energy_above_hull_meV_per_atom": 3, "magnetic_order": "antiferromagnetic"}, "run_times": {"this_property": ["Our DFT code, r²SCAN single point with Bader charges (8 atoms, 1,024 k-points, spin-polarised): 28 s on 16 vCPUs (AMD EPYC)."]}}